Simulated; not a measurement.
{"formula": "C29H28O4", "space_group": "I-4", "property": "orbital make-up of the electronic states", "method": {"name": "r²SCAN+rVV10, with Löwdin's projections of the states", "program": "our DFT code", "known_error": "In our tests on 61 crystals, our DFT code and VASP agreed within 0.05 eV on a centre and 1 point on a share nine times in ten, but another choice of orbitals often changes a share by 10 to 60% of itself, and typically moves a centre by 0.1 eV, or by 0.3 for an early metal's d and 0.7 for a metal's p."}, "notes": ["Our DFT code projects the states on free atoms' orbitals, made orthogonal by Löwdin's method, and our own script averages over energy, so counts and shares are approximate.", "A shell's centre is the mean energy of the middle 80% of its filled states, over all its element's atoms, and its marks are the means around their 10% and 90% points. Its count includes its share of the bonds, so a formally empty shell has one too.", "What a shell has below the lowest energy that is counted, as in the 2s bands of N, O and F, is left out, so its count can be short.", "Energies are from the valence-band top, and states are counted down to −12 eV. A shell may have gaps between its marks, so its centre is a mean and needn't be a level. Weight in a distant band can pull a mark far out, and the centre too.", "The shares of the highest filled and the lowest empty state are means over any states that are degenerate with them. Those within 0.3 eV can differ, since a flatter band nearby can outweigh that state.", "The rest of the states lies in shells that aren't named, such as most elements' outer s, or in no orbital, as between the atoms.", "The remaining notes are on the crystal's structure and ground state.", "In a crystal of molecules, the gap in r²SCAN+rVV10 was typically 35 to 45% narrower than by G₀W₀ in our tests."], "structure": {"cell": {"a": 11.84, "c": 8.614}, "sites": [["C", "2a", 0, 0, 0], ["C", "8g", 0.0116, 0.3611, 0.4354], ["C", "8g", 0.014, 0.2824, 0.3154], ["C", "8g", 0.0199, 0.1046, 0.1], ["C", "8g", 0.0697, 0.8004, 0.3095], ["C", "8g", 0.0727, 0.6414, 0.5477], ["C", "8g", 0.1554, 0.8028, 0.4206], ["C", "8g", 0.1567, 0.7237, 0.5393], ["H", "8g", 0.0298, 0.179, 0.0257], ["H", "8g", 0.077, 0.425, 0.4393], ["H", "8g", 0.0808, 0.2865, 0.2296], ["H", "8g", 0.074, 0.5796, 0.6407], ["H", "8g", 0.0967, 0.094, 0.1695], ["H", "8g", 0.1312, 0.2185, 0.5864], ["H", "8g", 0.2233, 0.7266, 0.6257], ["O", "8g", 0.0751, 0.8825, 0.1997]], "relaxed_in": "r²SCAN+rVV10", "starting_structure": "a measured one from the Crystallography Open Database"}, "values": {"filled_shells": {"C 2p": {"electrons_per_atom": 2.8, "centre_eV": -4.7, "lower_mark_eV": -9.1, "upper_mark_eV": -0.9}, "H 1s": {"electrons_per_atom": 0.7, "centre_eV": -5.51, "lower_mark_eV": -9.3, "upper_mark_eV": -2.7}, "O 2p": {"electrons_per_atom": 4.2, "centre_eV": -4.51, "lower_mark_eV": -8.6, "upper_mark_eV": -0.9}}, "shares_within_0.3_eV_of_the_valence_band_top_percent": {"C 2p": 71, "O 2p": 25, "H 1s": 3, "the rest": 1}, "shares_within_0.3_eV_of_the_conduction_band_bottom_percent": {"C 2p": 88, "H 1s": 2, "O 2p": 1, "the rest": 10}, "shares_of_the_highest_filled_state_percent": {"C 2p": 66, "O 2p": 29, "H 1s": 4, "the rest": 1}, "shares_of_the_lowest_empty_state_percent": {"C 2p": 85, "H 1s": 3, "O 2p": 1, "the rest": 11}}, "ground_state": {"method": "r²SCAN+rVV10", "program": "our DFT code", "energy_above_hull_meV_per_atom": 198, "magnetic_order": "none"}, "run_times": {"this_property": ["Our DFT code, r²SCAN+rVV10 single point with density of states (61 atoms, 4×4×4 k-mesh, 8×8×8 k-mesh for the density of states): 3.3 min on 16 vCPUs (Intel Xeon)."]}}